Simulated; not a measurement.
{"formula": "BaCuInF7", "space_group": "C2/c", "property": "band gap and magnetic moments under pressure", "method": {"name": "r²SCAN, from cells of slightly less and more volume with the shape and atoms relaxed, at 0 K", "program": "dft", "known_error": "In our tests of r²SCAN on nine mostly stiff crystals without moments, the gap's dE/d ln V was on average 1.0 eV from the measured one and its dE/dP 7 meV per GPa, though a soft crystal's error per GPa can be many times that, and those tests say nothing of a magnet's slopes."}, "notes": ["The remaining notes are on the crystal's structure and ground state.", "r²SCAN can choose the wrong magnetic order, or give one to a crystal that really has none."], "caution": "The crystal's structure or ground state is in some doubt; see the notes after the results.", "values": {"gap_slope_with_pressure_meV_per_GPa": -49.4, "gap_slope_with_log_volume_eV": 2.2, "least_direct_gap_slope_with_log_volume_eV": 2.21, "log_moment_slope_with_log_volume": 0.15, "hydrostatic_bulk_modulus_GPa": 44.6}, "structure": {"cell": {"a": 9.583, "b": 9.581, "c": 7.747, "beta": 126.76}, "sites": [["Ba", "4e", 0, 0.3882, 0.25], ["Cu", "4c", 0.25, 0.25, 0], ["In", "4a", 0, 0, 0], ["F", "4e", 0, 0.9019, 0.25], ["F", "8f", 0.116, 0.3848, 0.0101], ["F", "8f", 0.1428, 0.1532, 0.4962], ["F", "8f", 0.2255, 0.1233, 0.1797]], "relaxed_in": "r²SCAN", "starting_structure": "a calculated one from the Materials Project"}, "ground_state": {"method": "r²SCAN", "program": "dft", "energy_above_hull_meV_per_atom": 9, "band_gap_eV": 2.21, "magnetic_order": "antiferromagnetic", "kind_of_order_is_decided_in_this_method": false}, "notes_on_the_results": {"notes": ["With 2% less and more volume (steps of 0.02 in ln V), and the shape and atoms relaxed, in the same magnetic order, the pressure changes by +0.95 and −0.84 GPa, which is a bulk modulus of 44.6 GPa. Each 1% of volume changes a by 0.05%, b by 0.11% and c by 0.37%, and the angles too.", "The r²SCAN gap changes by −43 meV when squeezed and by +45 meV when stretched, so dE/d ln V is 2.20 eV and dE/dP is −49.4 meV per GPa.", "The gap stays direct, so the least direct gap has nearly the same slope.", "The integral of the spin density's size, which is 0.11 μB per atom, changes by −0.29% when squeezed and by +0.30% when stretched, so d ln m/d ln V is 0.15.", "The remaining notes are on the crystal's structure and ground state.", "The magnetic order is undecided, since the lowest states are too close to rank with confidence.", "The gap depends on the order: in r²SCAN and on the same k-points, another state, with a net moment of 1.0 μB per formula unit, has a gap that is 0.13 eV narrower.", "Without a U, the gap in r²SCAN of a compound with moments on an open d shell can be several times too narrow."]}, "run_times": {"this_property": ["r²SCAN relaxation in a fixed cell, 7 runs (40 atoms, 72 k-points, spin-polarised): from 55 s (1 step) to 89 s (5 steps) on 16 vCPUs (AMD EPYC), summing to 7.9 min.", "r²SCAN single point with band energies, 3 runs (40 atoms, 72 k-points, bands at 40 k-points, spin-polarised): 48 to 86 s each on 16 vCPUs (AMD EPYC), summing to 3.2 min.", "Together these used 3.0 vCPU-hours."]}}